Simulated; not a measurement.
{"formula": "BaCu2As2", "space_group": "I4/mmm", "property": "surface energy and work function", "of": {"face": "(1 0 3)", "termination": "Cu, with As at 0.52 Å beneath it as cut"}, "method": {"name": "r²SCAN on a slab", "program": "dft", "known_error": "In our r²SCAN tests, work functions were 0.2 eV too low on average and up to 0.7 (37 faces of 16 crystals), and five elements' mean surface energies within 21% of measurement; compounds' are untested."}, "notes": ["The surface stress is rough: in our test on one face of a metal, it went from 0.8 to 1.9 N/m with the mesh and the thickness.", "The cut breaks 11.1 Ba–As (3.41 Å), 5.5 Cu–As (2.45 Å) and 5.5 Cu–Cu (2.96 Å) bonds per nm², for the two new faces together.", "The slab is bare and stoichiometric. A learned potential (PET-OMat) chose its cut and starting positions, from which r²SCAN relaxed it, with its middle held. A reconstruction may have been missed, and no other thickness was tried."], "caution": "The crystal's structure or ground state is in some doubt; see the notes after the results.", "structure": {"cell": {"a": 4.187, "c": 11.873}, "sites": [["Ba", "2a", 0, 0, 0], ["Cu", "4d", 0, 0.5, 0.25], ["As", "4e", 0, 0, 0.3571]], "relaxed_in": "r²SCAN", "starting_structure": "a calculated one from the Materials Project", "slab": {"atoms": 30, "thickness_A": 17.3, "surface_cell": {"a": 4.19, "b": 8.89, "gamma": 103.6}}}, "values": {"surface_energy_J_per_m2": 0.48, "work_function_eV": 3.43, "tensile_surface_stress_averaged_over_directions_N_per_m": 0.4, "outer_atoms_move_out_from_slab_middle_A": {"Cu": -0.79}}, "ground_state": {"method": "r²SCAN", "program": "dft", "energy_above_hull_meV_per_atom": 8, "magnetic_order": "none"}, "notes_on_the_results": {"notes": ["The remaining notes are on the crystal's structure and ground state.", "Learned potentials relaxed some other structures of this formula and put them higher, and DFT didn't calculate them, so one may still be lower."]}, "run_times": {"this_property": ["The learned potential PET-OMat, first guess at the structure, which DFT may not use (5 atoms): 8 s on 4 vCPUs (Intel Xeon).", "The learned potential PET-OMat, screening and relaxations of candidate slabs, 3 runs (at most 112 atoms): from 50 s (1 face) to 3.6 min (12 faces) on 16 vCPUs, summing to 5.7 min.", "r²SCAN relaxation in a fixed cell, 3 runs (cell with vacuum): from 50 s (30 atoms, 49 k-points, 6 steps) to 1.8 min (30 atoms, 45 k-points, 6 steps) on 16 vCPUs (AMD EPYC), summing to 3.7 min.", "r²SCAN single point, 4 runs: from 31 s (10 atoms, 1,100 k-points) to 1.7 min (30 atoms, 91 k-points, cell with vacuum) on 16 vCPUs (AMD EPYC), summing to 3.9 min.", "r²SCAN single point, 2 runs (5 atoms): 53 s (2,873 k-points) and 70 s (2,093 k-points) on 4 vCPUs (AMD EPYC).", "Together these used 3.7 vCPU-hours.", "These runs were for 3 cuts of its faces together."]}}